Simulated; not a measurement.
{"formula": "Na2ZnGe2Se6", "space_group": "I4/mcm", "property": "relaxed structure and ground state", "method": {"name": "r²SCANh", "program": "dft", "in_general": "The crystal is relaxed with density functional theory in a plane-wave PAW code, using r²SCANh, a hybrid of r²SCAN with a tenth of exact exchange, with spin. DFT starts from a learned potential's guess (PET-MAD or PET-OMat) where that lies near the starting structure, and from the starting structure too where the guess goes far. A few collinear magnetic orders are tried wherever a moment survives, and the relaxation keeps the starting symmetry unless such an order lowers it. All this is at 0 K, for perfectly ordered crystals, without zero-point energy, spin–orbit coupling, a Hubbard U or long-range dispersion forces. Here r²SCAN relaxes each crystal first and searches its magnetic orders. r²SCANh then relaxes it again on a coarser k-mesh, and its energy is corrected to the usual mesh by the change that r²SCAN shows between the two. That leaves an error of about 2 meV per atom in an insulator, and up to 20 in a metal. Where both functionals give a crystal no moments and a gap of over 0.15 eV, and r²SCAN shows that the coarser mesh displaces its structure, that is corrected in the same way."}, "structure": {"cell": {"a": 7.864, "c": 18.839}, "sites": [["Na", "8f", 0, 0, 0.1214], ["Zn", "4b", 0, 0.5, 0.25], ["Ge", "8g", 0, 0.5, 0.085], ["Se", "8h", 0.1604, 0.6604, 0], ["Se", "16l", 0.1654, 0.6654, 0.3386]], "relaxed_in": "r²SCANh", "starting_structure": "a measured one from the Crystallography Open Database", "before_relaxation": {"space_group": "I4/mcm", "cell": {"a": 7.757, "c": 18.734}, "sites": [["Na", "8f", 0, 0, 0.1171], ["Zn", "4b", 0, 0.5, 0.25], ["Ge", "8g", 0, 0.5, 0.0853], ["Se", "8h", 0.1623, 0.6623, 0], ["Se", "16l", 0.1683, 0.6683, 0.3386]]}}, "values": {"volume_Å3_per_atom": 26.48, "density_g_per_cm3": 4.16, "formation_energy_eV_per_atom": -0.764, "band_gap_eV": 2.37, "least_direct_gap_eV": 2.51, "magnetic_order": "none"}, "measured": ["Measured at an unlisted temperature: a = 7.757 Å and c = 18.734 Å (Zhou et al., Dalton Transactions, 2016; COD 7038847). The relaxed volume is 3.4% larger. In the measured cell, the relaxed fractional coordinates put every atom within 0.09 Å of its measured place."], "notes_on_the_results": {"notes": ["Relaxed Na₂ZnGe₂Se₆: space group I4/mcm, 22 atoms in the primitive cell, 26.48 Å³ per atom, 4.16 g/cm³", "Neighbours: Na has 8 Se (4 at 3.03 and 4 at 3.74 Å). Zn has 4 Se at 2.48 Å [ZnSe₄ tetrahedron, angles 96 to 117°]. Ge has 4 Se (2 at 2.34 and 2 at 2.40 Å) [GeSe₄ tetrahedron, angles 96 to 114°]. Se1 has 2 Ge at 2.40 Å (84° apart) and 4 Na at 3.74 Å. Se2 has 1 Ge at 2.34 Å, 1 Zn at 2.48 Å (Ge–Se–Zn 80°) and 2 Na at 3.03 Å. The shortest Zn–Ge distance is 3.11 Å, Ge–Ge 3.20 Å and Na–Ge 3.99 Å.", "Formation energy: −0.764 eV per atom, from bcc Na (space group Im-3m), hcp Zn (space group P6_3/mmc), Ge (space group Fd-3m) and trigonal Se (space group P3_121).", "Magnetism: no moments.", "r²SCAN had relaxed the crystal to 26.51 Å³ per atom.", "Band gap (r²SCANh): 2.37 eV, indirect, from a point near k = (0.24, 0.24, 0) to the zone-boundary point k = (0, 0, 1). The least direct gap is 2.51 eV, at the zone-boundary point k = (0, 0, 1). On this structure r²SCAN's gap is 1.78 eV, and its least direct gap is 1.91 eV. Here k is in the reciprocal axes of the conventional cell."]}, "run_times": {"this_calculation": ["r²SCAN single point, 4 runs (22 atoms): from 10 s (9 k-points) to 23 s (75 k-points) on 4 vCPUs (AMD EPYC), summing to 63 s.", "r²SCAN relaxation (22 atoms, 16 k-points, 5 steps): 15 s on 4 vCPUs (AMD EPYC).", "r²SCANh relaxation (22 atoms, 9 k-points, 4 steps): 40 s on 16 vCPUs (AMD EPYC).", "r²SCAN single point with band energies, 2 runs (22 atoms, 16 k-points): 6 s (bands at 17 k-points) and 38 s (bands at 41 k-points) on 16 vCPUs (AMD EPYC).", "r²SCANh single point with band energies (22 atoms, 16 k-points, bands at 3 k-points): 2.0 min on 16 vCPUs (Intel Xeon).", "Together these used 60 vCPU-minutes."]}}